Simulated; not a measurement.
{"formula": "TiVW", "space_group": "Imma", "property": "relaxed structure and formation energy", "method": {"name": "r²SCAN", "program": "dft", "known_error": "On alloys and other crystals with few anions or none in our tests, it missed measured formation enthalpies by 0.05 eV per atom and volumes by 1.5% on average. Its competing phases and elements may have used any of our builds. Put on one zero, their energies agreed within 0.13 meV per atom in nine of ten, but about one magnetic run in fifty ended in another state."}, "notes": ["A learned potential took the relaxation's first steps, and DFT finished it. No distortion of lower symmetry was looked for, except any that an order of spins or orbitals brings, so the crystal may be unstable against one.", "The values with spin–orbit coupling rest on a further run, with no atom moved. All the others leave it out.", "The hull is built from a list of measured and predicted phases of these elements, in the same method. Most of those were relaxed by a learned potential and then loosely by DFT, which in a few left the potential's cell as it was.", "In our tests the cohesive energies of 22 transition metals missed by 0.4 eV per atom on average, and a compound carries its elements' errors in proportion.", "The states at the Fermi level are averaged over about 0.1 eV.", "The formation energy is relative to ω-Ti (lower in r²SCAN than its usual form), bcc V and bcc W.", "Our list of phases has no other structure of this formula, so none was compared."], "caution": "Some of these results are doubtful; see the notes after them.", "values": {"formation_energy_eV_per_atom": 0.022, "energy_above_hull_meV_per_atom": 78, "cohesive_energy_eV_per_atom": 5.75, "band_gap_eV": 0.0, "states_at_fermi_level_per_eV_per_atom": 1.5, "unenhanced_sommerfeld_coefficient_mJ_per_K2_per_mol_of_atoms": 3.54, "density_g_per_cm3": 9.86, "volume_Å3_per_atom": 15.87, "magnetic_order": "none", "formation_energy_with_spin_orbit_eV_per_atom": 0.026, "band_gap_with_spin_orbit_eV": 0.0, "states_at_fermi_level_with_spin_orbit_per_eV_per_atom": 1.32, "dimensions_of_bonding": 3, "is_polar": false, "nearest_neighbours_Å": {"V–V": 2.54, "V–W": 2.56, "Ti–W": 2.99}, "neighbours": {"Ti": "6 W (4 at 2.99 and 2 at 3.00 Å), 6 V (2 at 2.99 and 4 at 3.03 Å) and 4 Ti (2 at 3.11 and 2 at 3.17 Å)", "V": "2 V at 2.54 Å, 4 W at 2.56 Å and 6 Ti (2 at 2.99 and 4 at 3.03 Å) [icosahedron]", "W": "4 V at 2.56 Å, 2 W at 2.60 Å and 6 Ti (4 at 2.99 and 2 at 3.00 Å) [icosahedron]"}, "lowest_mixture_of_other_formulas": [{"formula": "V4W5", "space_group": "C2/m", "share_of_atoms": 0.6, "formation_energy_eV_per_atom": -0.09, "structure_is_from": "OQMD"}, {"formula": "Ti", "share_of_atoms": 0.3}, {"formula": "TiV2", "space_group": "I4/mmm", "share_of_atoms": 0.1, "formation_energy_eV_per_atom": -0.016, "structure_is_from": "Alexandria"}], "energy_above_that_mixture_meV_per_atom": 78}, "structure": {"cell": {"a": 5.199, "b": 5.075, "c": 7.218}, "sites": [["Ti", "4e", 0, 0.25, 0.6247], ["V", "4a", 0, 0, 0], ["W", "4c", 0.25, 0.25, 0.25]], "relaxed_in": "r²SCAN", "before_relaxation": {"source": "a guess, made by putting other elements into a structure that a learned potential had relaxed, and scaling its cell", "space_group": "Imma", "cell": {"a": 5.105, "b": 5.148, "c": 7.204}, "sites": [["Ti", "4e", 0, 0.25, 0.625], ["V", "4a", 0, 0, 0], ["W", "4c", 0.25, 0.25, 0.25]]}}, "notes_on_the_results": {"notes": ["No lower state came from starting with parallel or opposed spins.", "Spin–orbit coupling's change in the states at the Fermi level is so large that it may come from a sharp peak in the density of states, and is then unreliable."]}, "run_times": {"relaxation_and_ground_state": ["The learned potential PET-OMat, first guess at the structure, which DFT may not use (6 atoms): 13 s on 4 vCPUs (AMD EPYC).", "r²SCAN single point, 15 runs: from 7 s (6 atoms, 384 k-points, light settings) to 34 s (12 atoms, 192 k-points, spin-polarised, light settings) on 4 vCPUs (Intel Xeon), summing to 5.0 min.", "r²SCAN single point, 3 runs (spin-polarised, light settings): from 8 s (12 atoms, 192 k-points) to 12 s (6 atoms, 7×7×7 k-mesh) on 16 vCPUs (AMD EPYC), summing to 29 s.", "r²SCAN relaxation (6 atoms, 384 k-points, 4 steps): 15 s on 4 vCPUs (Intel Xeon).", "r²SCAN single point with band energies (6 atoms, 8×8×8 k-mesh, bands at 371 k-points): 11 s on 16 vCPUs (AMD EPYC).", "r²SCAN single point with density of states (6 atoms, 6×6×6 k-mesh, 12×12×12 k-mesh for the density of states): 16 s on 4 vCPUs (Intel Xeon).", "r²SCAN+SOC single point with density of states (6 atoms, 6×6×6 k-mesh, 12×12×12 k-mesh for the density of states): 13 s on 16 vCPUs (AMD EPYC).", "Together these used 37 vCPU-minutes."]}}